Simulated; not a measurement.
{"formula": "SrTeS3", "space_group": "Pnma", "property": "electric field gradients and quadrupole couplings", "method": {"name": "r²SCAN+rVV10", "program": "dft", "known_error": "In our tests on 74 crystals, 83 quadrupole couplings of various elements lay typically 10% from the measured ones, and within 25% four times in five, though small ones can be far off."}, "notes": ["The gradients are for atoms at rest. Vzz is the tensor's principal value of largest size. A coupling is the size of eQVzz/h, for the isotope's tabulated quadrupole moment Q (Stone, IAEA, INDC(NDS)-0833, 2021). A site's number counts its element's sites in the structure's order.", "Spin–orbit coupling is left out, which can move the gradients at and beside Te. In our tests it moved some heavy elements' by next to nothing, and Bi's in Bi₂Se₃ by over half.", "The remaining notes are on the crystal's structure and ground state.", "The gap in r²SCAN+rVV10 is typically 20 to 30% too narrow, by our tests."], "caution": "The crystal's structure or ground state is in some doubt; see the notes after the results.", "structure": {"cell": {"a": 7.373, "b": 6.905, "c": 10.352}, "sites": [["Sr", "4c", 0.2346, 0.25, 0.0916], ["Te", "4c", 0.4615, 0.25, 0.7584], ["S", "4c", 0.1077, 0.25, 0.5396], ["S", "8d", 0.1153, 0.5147, 0.8414]], "relaxed_in": "r²SCAN+rVV10", "starting_structure": "a calculated one from the Open Quantum Materials Database"}, "values": {"sites": {"Sr": {"Vzz_1e21_V_per_m2": -3.54, "asymmetry": 0.22, "isotope": "87Sr", "quadrupole_coupling_size_MHz": 26.1, "highest_NQR_line_MHz": 4.33}, "Te": {"Vzz_1e21_V_per_m2": -34.5, "asymmetry": 0.11}, "S1": {"Vzz_1e21_V_per_m2": 20.0, "asymmetry": 0.12, "Vzz_axis": "towards a neighbouring Te", "isotope": "33S", "quadrupole_coupling_size_MHz": 33.6, "highest_NQR_line_MHz": 16.9}, "S2": {"Vzz_1e21_V_per_m2": 18.0, "asymmetry": 0.08, "Vzz_axis": "towards a neighbouring Te", "isotope": "33S", "quadrupole_coupling_size_MHz": 30.2, "highest_NQR_line_MHz": 15.1}}}, "ground_state": {"method": "r²SCAN+rVV10", "program": "dft", "energy_above_hull_meV_per_atom": 41, "magnetic_order": "none"}, "notes_on_the_results": {"notes": ["By Löwdin's projections, S1's p orbital along the axis of Vzz holds 1.18 electrons, and the two across it 1.74 each on average; S2's p orbital along the axis of Vzz holds 1.22 electrons, and the two across it 1.72 each on average. These counts move charge from anions to cations, so they compare only between sites with like neighbours, and to about 0.03 electron. In our tests such counts followed large changes of a gradient, but not always those of about 10%.", "The remaining notes are on the crystal's structure and ground state.", "The crystal lies 41 meV per atom above another structure of this formula, one built by analogy with a form of SrSnS₃, in space group P2_12_12_1."]}, "run_times": {"this_property": ["r²SCAN+rVV10 single point with electric field gradients (20 atoms, 72 k-points): 15 s on 16 vCPUs (AMD EPYC).", "r²SCAN+rVV10 single point (20 atoms, 72 k-points): 16 s on 16 vCPUs (AMD EPYC).", "Together these used 8.3 vCPU-minutes."]}}